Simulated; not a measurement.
{"formula": "C22H24N4O8", "space_group": "P-1", "property": "spin–orbit splittings at the band edges", "method": {"name": "r²SCAN with spin–orbit coupling", "program": "dft", "known_error": "In our tests on 11 semiconductors with no atom heavier than tellurium, r²SCAN's split-off energies were typically 5% under the measured ones (in Carrier and Wei, arXiv:cond-mat/0403409), while its gaps are usually too narrow, and its spin splittings have had only one test against measurement (Sakano et al., arXiv:1205.3005)."}, "notes": ["The bands, and so the gap, were made self-consistent with spin–orbit coupling, with no atom moved.", "The crystal has an inversion, which with time reversal keeps every level twofold, so no band's spins are split."], "caution": "The crystal's structure or ground state is in some doubt; see the notes after the results.", "structure": {"cell": {"a": 4.689, "b": 8.711, "c": 12.774, "alpha": 92.92, "beta": 91.44, "gamma": 102.37}, "sites": [["C", "2i", 0.0302, 0.002, 0.1699], ["C", "2i", 0.0798, 0.7627, 0.742], ["C", "2i", 0.103, 0.276, 0.3615], ["C", "2i", 0.1824, 0.7722, 0.0843], ["C", "2i", 0.2124, 0.9336, 0.0959], ["C", "2i", 0.2792, 0.268, 0.1236], ["C", "2i", 0.3313, 0.8365, 0.4036], ["C", "2i", 0.3496, 0.7066, 0.0124], ["C", "2i", 0.4149, 0.0331, 0.0361], ["C", "2i", 0.4517, 0.1978, 0.0472], ["C", "2i", 0.4209, 0.3789, 0.642], ["H", "2i", 0.0259, 0.6969, 0.1307], ["H", "2i", 0.1289, 0.6552, 0.7702], ["H", "2i", 0.2224, 0.8149, 0.3265], ["H", "2i", 0.1866, 0.8736, 0.4603], ["H", "2i", 0.2832, 0.8444, 0.7266], ["H", "2i", 0.228, 0.6087, 0.4535], ["H", "2i", 0.2386, 0.288, 0.6638], ["H", "2i", 0.3416, 0.4755, 0.6094], ["H", "2i", 0.3248, 0.5803, 0.0037], ["H", "2i", 0.4377, 0.579, 0.289], ["H", "2i", 0.5289, 0.9275, 0.3991], ["H", "2i", 0.466, 0.2789, 0.4912], ["O", "2i", 0.0391, 0.3802, 0.4218], ["O", "2i", 0.1528, 0.0794, 0.7785], ["O", "2i", 0.3119, 0.4104, 0.1395], ["O", "2i", 0.2954, 0.1985, 0.3781], ["N", "2i", 0.0727, 0.1656, 0.1775], ["N", "2i", 0.412, 0.6909, 0.4371]], "relaxed_in": "r²SCAN+rVV10", "starting_structure": "a measured one from the Crystallography Open Database"}, "values": {"r²SCAN_gap_without_the_coupling_eV": 1.43, "r²SCAN_gap_with_the_coupling_eV": 1.43, "valence_top_at": "Γ", "conduction_bottom_at": "Γ", "valence_spin_splitting_meV": 0, "valence_spin_splitting_coefficient_α_eV_Å": 0, "conduction_spin_splitting_meV": 0, "conduction_spin_splitting_coefficient_α_eV_Å": 0}, "ground_state": {"method": "r²SCAN+rVV10", "program": "dft", "energy_above_hull_meV_per_atom": 158, "magnetic_order": "none"}, "notes_on_the_results": {"notes": ["Without the coupling, neither edge is a threefold level that lies clear of the other bands, so no split-off energy is given.", "The remaining notes are on the crystal's structure and ground state.", "In our tests on crystals of molecules, so narrow a gap in r²SCAN+rVV10 was typically 25 to 40% narrower than HSE06's, which may itself be too narrow."]}, "run_times": {"this_property": ["r²SCAN single point, 2 runs (58 atoms): 6 s (24 k-points) and 26 s (96 k-points) on 16 vCPUs.", "r²SCAN single point with band energies, 2 runs (58 atoms, 24 k-points): 18 s (bands at 80 k-points) and 24 s (bands at 14 k-points) on 16 vCPUs (Intel Xeon).", "r²SCAN+SOC single point with band energies (58 atoms, 24 k-points, with a search for the band edges over many further k-points): 29 s on 16 vCPUs (Intel Xeon).", "Together these used 27 vCPU-minutes."]}}